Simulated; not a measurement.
{"formula": "MgV8O20", "space_group": "Pm", "property": "relaxed structure and formation energy", "method": {"name": "r²SCAN+rVV10", "program": "dft", "known_error": "On layered crystals in our tests, it missed measured formation enthalpies by 0.08 eV per atom and volumes by 1.9% on average. Its competing phases and elements may have used any of our builds. Put on one zero, their energies agreed within 0.13 meV per atom in nine of ten, but about one magnetic run in fifty ended in another state."}, "notes": ["A learned potential took the relaxation's first steps, and DFT finished it. No distortion of lower symmetry was looked for, except any that an order of spins or orbitals brings, so the crystal may be unstable against one.", "The hull is built from a list of measured and predicted phases of these elements, in the same method. Most of those were relaxed by a learned potential and then loosely by DFT, which in a few left the potential's cell as it was.", "In our tests the cohesive energies of 22 transition metals missed by 0.4 eV per atom on average, and a compound carries its elements' errors in proportion.", "The states at the Fermi level are averaged over about 0.1 eV.", "A label such as V1 counts that element's sites, in the structure's order.", "The formation energy is relative to hcp Mg, bcc V and O₂ molecules.", "Without a U, r²SCAN+rVV10 can turn an insulating oxide or halide with moments into a metal.", "r²SCAN+rVV10 can give a metal moments that are too large, or that the real one lacks, and can choose the wrong order."], "caution": "Some of these results are doubtful; see the notes after them.", "structure": {"cell": {"a": 9.77, "b": 3.566, "c": 10.154, "beta": 90.19}, "sites": [["Mg", "1a", -0.001, 0, 0.0063], ["V", "1a", 0.0815, 0, 0.3993], ["V", "1a", 0.272, 0, 0.7528], ["V", "1a", 0.583, 0, 0.6689], ["V", "1a", 0.7764, 0, 0.2876], ["V", "1b", 0.0183, 0.5, 0.7656], ["V", "1b", 0.2161, 0.5, 0.1922], ["V", "1b", 0.5247, 0.5, 0.2645], ["V", "1b", 0.715, 0.5, 0.8769], ["O", "1a", 0.0681, 0, 0.8171], ["O", "1a", 0.1445, 0, 0.5439], ["O", "1a", 0.2154, 0, 0.2492], ["O", "1a", 0.3524, 0, 0.8874], ["O", "1a", 0.4053, 0, 0.635], ["O", "1a", 0.5822, 0, 0.2386], ["O", "1a", 0.6555, 0, 0.5308], ["O", "1a", 0.7178, 0, 0.818], ["O", "1a", 0.8724, 0, 0.1562], ["O", "1a", 0.9043, 0, 0.4152], ["O", "1b", 0.0925, 0.5, 0.342], ["O", "1b", 0.1156, 0.5, 0.0576], ["O", "1b", 0.2153, 0.5, 0.7308], ["O", "1b", 0.3891, 0.5, 0.1455], ["O", "1b", 0.4401, 0.5, 0.3963], ["O", "1b", 0.5843, 0.5, 0.7304], ["O", "1b", 0.6423, 0.5, 0.015], ["O", "1b", 0.7275, 0.5, 0.3118], ["O", "1b", 0.8978, 0.5, 0.9135], ["O", "1b", 0.9174, 0.5, 0.6449]], "relaxed_in": "r²SCAN+rVV10", "before_relaxation": {"source": "a calculated one from the Materials Project", "space_group": "Pm", "cell": {"a": 10.063, "b": 3.637, "c": 10.931, "beta": 90.23}, "sites": [["Mg", "1a", 0, 0, 0], ["V", "1a", 0.0765, 0, 0.3834], ["V", "1a", 0.2713, 0, 0.7685], ["V", "1a", 0.5814, 0, 0.681], ["V", "1a", 0.7786, 0, 0.2683], ["V", "1b", 0.0222, 0.5, 0.7668], ["V", "1b", 0.2065, 0.5, 0.1914], ["V", "1b", 0.5237, 0.5, 0.2599], ["V", "1b", 0.7214, 0.5, 0.8733], ["O", "1a", 0.0771, 0, 0.8248], ["O", "1a", 0.1394, 0, 0.5191], ["O", "1a", 0.2109, 0, 0.2521], ["O", "1a", 0.3495, 0, 0.897], ["O", "1a", 0.4046, 0, 0.6558], ["O", "1a", 0.5854, 0, 0.2382], ["O", "1a", 0.6495, 0, 0.5487], ["O", "1a", 0.7184, 0, 0.8184], ["O", "1a", 0.872, 0, 0.143], ["O", "1a", 0.8939, 0, 0.3922], ["O", "1b", 0.0823, 0.5, 0.3325], ["O", "1b", 0.1075, 0.5, 0.062], ["O", "1b", 0.2206, 0.5, 0.7376], ["O", "1b", 0.3896, 0.5, 0.1564], ["O", "1b", 0.4543, 0.5, 0.3925], ["O", "1b", 0.5894, 0.5, 0.7376], ["O", "1b", 0.6456, 0.5, 0.0029], ["O", "1b", 0.73, 0.5, 0.2847], ["O", "1b", 0.8985, 0.5, 0.9118], ["O", "1b", 0.9232, 0.5, 0.6494]]}}, "values": {"formation_energy_eV_per_atom": -2.564, "energy_above_hull_meV_per_atom": 45, "cohesive_energy_eV_per_atom": 5.95, "band_gap_eV": 0.0, "states_at_fermi_level_per_eV_per_atom": 0.24, "unenhanced_sommerfeld_coefficient_mJ_per_K2_per_mol_of_atoms": 0.57, "density_g_per_cm3": 3.53, "volume_Å3_per_atom": 12.2, "magnetic_order": "ferromagnetic", "kind_of_order_is_decided_in_this_method": false, "net_moment_μB_per_formula_unit": 2.0, "dimensions_of_bonding": 2, "is_polar": true, "nearest_neighbours_Å": {"V–O": 1.57, "Mg–O": 1.96}, "neighbours": {"Mg": "6 O at 1.96 to 2.24 Å [MgO₆ octahedron, uneven bonds, angles 71 to 110°]", "V1, V4 and V6": "5 O at 1.59 to 2.01 Å [distorted VO₅ square pyramid]", "V2, V3, V7 and V8": "5 O (1 at 1.57 to 1.58 and 4 at 1.77 to 2.10 Å) [distorted VO₅ square pyramid; more O from 2.46 Å]", "V5": "5 O (1 at 1.57 and 4 at 1.91 to 1.96 Å) [VO₅ square pyramid]", "O1": "3 V (2 at 1.92 and 1 at 2.10 Å) and 1 Mg at 2.04 Å", "O2, O4, O7, O15, O17 and O20": "1 V at 1.57 to 1.59 Å", "O3, O6, O8, O11, O13, O16 and O18": "3 V at 1.86 to 2.04 Å", "O5, O10 and O14": "2 V at 1.74 to 1.80 Å (122 to 129° apart)", "O9": "1 V at 1.63 Å and 1 Mg at 1.96 Å", "O12": "1 V at 1.68 Å and 2 Mg at 2.18 Å", "O19": "2 V at 1.82 and 1.91 Å (116° apart) and 2 Mg at 2.24 Å"}, "shortest_distances_of_other_pairs_Å": {"Mg–V": 3.03, "V–V": 3.05, "Mg–Mg": 3.57}, "lowest_mixture_of_other_formulas": [{"formula": "V2O5", "space_group": "P4/n", "share_of_atoms": 0.362, "formation_energy_eV_per_atom": -2.507, "structure_is_from": "our own calculations"}, {"formula": "V6O13", "space_group": "C2/m", "share_of_atoms": 0.328, "formation_energy_eV_per_atom": -2.628, "structure_is_from": "the Materials Project"}, {"formula": "MgV2O6", "space_group": "Pbcn", "share_of_atoms": 0.31, "formation_energy_eV_per_atom": -2.707, "structure_is_from": "the Materials Project"}], "energy_above_that_mixture_meV_per_atom": 45}, "notes_on_the_results": {"notes": ["Another state ties with parallel spins, which are shown by convention.", "Through its 6 O, Mg shares edges with 2 Mg and 2 V, and corners with 6 V. Through its 5 O, each V shares edges with 0 to 2 Mg and 2 V, and corners with 0 to 2 Mg and 3 V (V–O–V 116 to 146°).", "The strongest bonds, judged by their lengths, form layers, and the shortest contact between those is V–O at 2.46 Å. The longer bonds between the layers would make it count as three-dimensional if all were about 0.1 Å shorter, so calling it layered says little about how firmly the layers hold.", "The V₂O₅ in the mixture lies 13 meV per atom below a measured form, which is in space group Pmmn (COD 2020756).", "The MgV₂O₆ in the mixture lies 3 meV per atom below a measured form, which is in space group C2/m (COD 1522587).", "No other structure of this formula was found to lie lower.", "The magnetic order is undecided, since the lowest states are too close to rank with confidence.", "Its Fermi level lies about 0.6 eV above a gap of about 1.7 eV, with 2 electrons between them for every 29 atoms."]}, "run_times": {"relaxation_and_ground_state": ["The learned potential PET-OMat, first guess at the structure, which DFT may not use (29 atoms): 11 s on 4 vCPUs (Intel Xeon).", "r²SCAN+rVV10 single point, 18 runs: from 42 s (29 atoms, 84 k-points, light settings) to 2.6 min (58 atoms, 42 k-points, spin-polarised, light settings) on 4 vCPUs, summing to 27 min.", "r²SCAN+rVV10 single point, 13 runs (spin-polarised): from 16 s (29 atoms, 84 k-points, light settings) to 2.6 min (29 atoms, 288 k-points) on 16 vCPUs, summing to 15 min.", "r²SCAN+rVV10 relaxation, 6 runs (spin-polarised): from 90 s (29 atoms, 96 k-points, 10 steps) to 9.4 min (58 atoms, 48 k-points, 17 steps) on 16 vCPUs (AMD EPYC), summing to 33 min.", "r²SCAN+rVV10 single point (29 atoms, 84 k-points, spin-polarised, light settings): 6 s on one H100 GPU.", "r²SCAN+rVV10 single point with band energies, 2 runs (29 atoms, 288 k-points, spin-polarised): 1.7 min (bands at 31 k-points) and 3.8 min (bands at 205 k-points) on 16 vCPUs.", "Together these used 16 vCPU-hours and 6 s of an H100."]}}